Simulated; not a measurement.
{"formula": "Rb4PbO4", "space_group": "P-1", "property": "band gap", "method": {"name": "HSE06, without phonons or spin–orbit coupling, but for the values that name the coupling", "program": "dft", "known_error": "In our tests on 150 semiconductors to which it gave 1 to 4 eV, HSE06 missed the measured gap by 0.3 eV on average, and was up to about 1 eV too narrow in ionic ones."}, "notes": ["The change that spin–orbit coupling makes to the gap is from HSE06 made self-consistent with it.", "Coordinates of k are in the reciprocal axes of the conventional cell."], "values": {"band_gap_eV": 3.13, "gap_type": "indirect, but nearly direct", "valence_top_at": "zone-boundary point k = (0.5, 0.5, 0)", "conduction_bottom_at": "Γ", "least_direct_gap_eV": 3.16, "least_direct_gap_at": "Γ", "band_gap_with_spin_orbit_eV": 3.14, "least_direct_gap_with_spin_orbit_eV": 3.17}, "structure": {"cell": {"a": 6.861, "b": 6.887, "c": 10.253, "alpha": 71.52, "beta": 78.94, "gamma": 66.95}, "sites": [["Rb", "2i", 0.2168, 0.4636, 0.1191], ["Rb", "2i", 0.2407, 0.2627, 0.5303], ["Rb", "2i", 0.2513, 0.9164, 0.3333], ["Rb", "2i", 0.2774, 0.0077, 0.9407], ["Pb", "2i", 0.2789, 0.6544, 0.7466], ["O", "2i", 0.0319, 0.8008, 0.8794], ["O", "2i", 0.121, 0.6645, 0.5893], ["O", "2i", 0.4648, 0.3413, 0.8545], ["O", "2i", 0.4707, 0.8457, 0.6899]], "relaxed_in": "r²SCAN", "starting_structure": "a calculated one from the Materials Cloud three-dimensional crystals database, as copied in the data set Massive Atomic Diversity"}, "ground_state": {"method": "r²SCAN", "program": "dft", "energy_above_hull_meV_per_atom": 0, "band_gap_eV": 2.15, "band_gap_with_spin_orbit_eV": 2.16, "magnetic_order": "none"}, "run_times": {"this_property": ["HSE06 single point with band energies, 2 runs (18 atoms): 16 s (12 k-points, bands at 1 k-point) and 37 s (24 k-points, bands at 4 k-points) on 16 vCPUs (AMD EPYC).", "HSE06+SOC single point with band energies (18 atoms, 12 k-points, bands at 1 k-point): 90 s on 32 vCPUs (AMD EPYC).", "Together these used 62 vCPU-minutes."]}}